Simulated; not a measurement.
{"fragment": "OH", "formula": "HO", "face": "PtSi(011)", "about": "Part of a network of reactions for the thermal atomic layer deposition of PtSi on itself. The slab was cut from the crystal at rev-vdW-DF2's lattice (a = 5.657, b = 3.626, c = 5.967 Å), and is 8.2 Å thick, with its lowest 50% of atoms held and Si outermost. In rev-vdW-DF2 it had the lowest surface energy of 37 endings of 9 low-index faces that aren't polar, each in its smallest cell, at chemical potentials midway between those of the film's equilibria with its two neighbouring solids. In rev-vdW-DF2's tests of this slab with Cl, CO and an adatom, a finer k-mesh than the energies' moved an energy of adsorption by up to 0.02 eV (1.4%), and more held layers by 0.11 eV (9.7%), where the percentages are of those energies' mean size.", "method": "Plane-wave PAW DFT. rev-vdW-DF2 made the structures and vibrations, from starts that learned potentials proposed, and r²SCAN+rVV10, optB88-vdW and RPBE are single points on those structures. optB88-vdW is close kin to rev-vdW-DF2, so their agreement shows little, and RPBE has no dispersion, so it binds large fragments too weakly. A star marks what is adsorbed. Each fragment is alone in its cell on a clean face, where a film that grows is crowded and rough. Energies are electronic, with no zero-point energy unless they say so. The slab is Pt48Si48, with its lowest 48 atoms held, in a cell of 1.58 nm² by 22.5 Å, with a dipole correction. Its k-mesh is 2×2 shifted for structures and 2×2 shifted for energies, which are extrapolated from a Gaussian smearing of 0.2 eV. Each energy had a search for lower electronic states. rev-vdW-DF2's also tested for a magnet, and the other methods have spin only where it found one. Free molecules and solids were relaxed in rev-vdW-DF2 too, in cells and meshes of their own, and each method has one cutoff for them and the slab. Atoms count as bonded within 1.22 times the sum of their covalent radii plus 0.1 Å, and hollows of different stacking aren't told apart. Wavenumbers are with the slab held still, so by the reduced mass the stretch of a bond to one of its atoms is too low, by up to about half where that atom is much the lighter.", "search": "The learned potential PET-MAD relaxed 32 starts, which were made by docking it at random sites. It then tried 16 changes to the lowest. Another learned potential relaxed 48 more starts. DFT relaxed 2 of the proposed structures.", "known_errors": ["Against 9 binding energies of H, O and small molecules on Ru, Rh and Ir, derived from measurements, the mean absolute error was 0.33 eV (29% of the mean size) in rev-vdW-DF2, 0.49 (43%) in r²SCAN+rVV10, 0.33 (29%) in optB88-vdW and 0.29 (25%) in RPBE. In rev-vdW-DF2, all of them were too strong. RPBE's error is mostly that of NH₃ and two alkanes, which it binds too weakly or not at all. In rev-vdW-DF2, 7 differences between them of over 0.2 eV (0.61 on average) were 25% off, and 100% had the right sign. So rev-vdW-DF2 missed our pass mark (0.2 eV and 25%, with differences under 50% off and 85% right in sign). Trends between faces are barely tested. No measured case had a halogen, a precursor or a large ligand, or was on Mo or a compound.", "A random 75 early fragments were searched again, about three times as hard and from another seed. In rev-vdW-DF2 that found a state over 0.1 eV lower (3% of a mean formation energy) in 6 of them, by at most 0.8 eV. The larger ones among them had had about 50 to 65 starts on PET-MAD, where later ones have 112."], "formation_energy_eV": {"reaction": "H2O(g) → OH* + 0.5 H2(g)", "rev-vdW-DF2": -1.47, "r²SCAN+rVV10": -1.7, "optB88-vdW": -1.52, "RPBE": -1.21, "range": "0.49 eV, 33% of their mean size (0.23 eV without RPBE)", "signs": "agree"}, "in_rev-vdW-DF2": {"bonded": "O to 1 Si", "bonds_to_the_slab_Å": {"O1–Si(s)": [1.65]}, "own_bonds_Å": {"O1–H2": 0.97}, "bader_charge_e": -0.79, "bader_charges_e": {"O1": -1.37, "H2": 0.58}, "work_function_eV": {"clean": 5.07, "with_it": 4.99}, "largest_move_of_a_slab_atom_Å": 0.07, "structure_Å": "O1 0.00 0.00 1.57; H2 0.79 0.40 1.96; Si(s) -0.21 0.23 -0.05"}, "run_times": ["a search for a fragment's poses with the learned potential PET-MAD (98 atoms): 187 s on 16 vCPUs (AMD EPYC).", "relaxations with a learned potential, and not DFT (98 atoms): 7 s on one shared H100.", "rev-vdW-DF2 relaxation of a slab, 3 runs (96 to 98 atoms): 43 to 136 s each on 16 vCPUs (AMD EPYC).", "rev-vdW-DF2 single point on a slab, with a search for lower electronic states, 3 runs (96 to 98 atoms): 43 to 395 s each on 16 vCPUs (AMD EPYC).", "r²SCAN+rVV10 single point on a slab, with a search for lower electronic states, 2 runs (96 to 98 atoms): 184 to 204 s each on 16 vCPUs (AMD EPYC, Intel Xeon).", "optB88-vdW single point on a slab, with a search for lower electronic states, 2 runs (96 to 98 atoms): 38 to 54 s each on 16 vCPUs (AMD EPYC).", "RPBE single point on a slab, with a search for lower electronic states, 2 runs (96 to 98 atoms): 25 to 36 s each on 16 vCPUs (AMD EPYC).", "rev-vdW-DF2 force constants of an adsorbate by finite differences in the DFT code (98 atoms): 554 s on 16 vCPUs (Intel Xeon)."]}